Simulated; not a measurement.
{"formula": "Gd2CuGa3", "space_group": "P3m1", "property": "relaxed structure and formation energy", "method": {"name": "r²SCAN", "program": "dft", "known_error": "On alloys and other crystals with few anions or none in our tests, it missed measured formation enthalpies by 0.05 eV per atom and volumes by 1.5% on average. Its competing phases and elements may have used any of our builds. Put on one zero, their energies agreed within 0.13 meV per atom in nine of ten, but about one magnetic run in fifty ended in another state."}, "notes": ["A learned potential took the relaxation's first steps, and DFT finished it. No distortion of lower symmetry was looked for, except any that an order of spins or orbitals brings, so the crystal may be unstable against one.", "The hull is built from a list of measured and predicted phases of these elements, in the same method. Most of those were relaxed by a learned potential and then loosely by DFT, which in a few left the potential's cell as it was.", "In our tests the cohesive energies of 22 transition metals missed by 0.4 eV per atom on average, and a compound carries its elements' errors in proportion.", "The states at the Fermi level are averaged over about 0.1 eV.", "A label such as Gd1 counts that element's sites, in the structure's order.", "The formation energy is relative to ferromagnetic hcp Gd, fcc Cu and α-Ga.", "r²SCAN can choose the wrong magnetic order in a metal."], "values": {"formation_energy_eV_per_atom": -0.63, "energy_above_hull_meV_per_atom": 6, "cohesive_energy_eV_per_atom": 4.04, "band_gap_eV": 0.0, "states_at_fermi_level_per_eV_per_atom": 0.16, "unenhanced_sommerfeld_coefficient_mJ_per_K2_per_mol_of_atoms": 0.37, "density_g_per_cm3": 8.05, "volume_Å3_per_atom": 20.2, "magnetic_order": "antiferromagnetic", "kind_of_order_is_decided_in_this_method": true, "net_moment_μB_per_formula_unit": 0.0, "dimensions_of_bonding": 3, "is_polar": true, "nearest_neighbours_Å": {"Cu–Ga": 2.54, "Ga–Ga": 2.6, "Gd–Cu": 2.93, "Gd–Ga": 2.98}, "neighbours": {"Gd1": "3 Cu at 2.93 Å, 9 Ga (3 at 3.01, 3 at 3.12 and 3 at 3.40 Å) and 1 Gd at 3.45 Å", "Gd2": "9 Ga (3 at 2.98, 3 at 3.00 and 3 at 3.39 Å), 3 Cu at 3.19 Å and 1 Gd at 3.45 Å", "Cu": "4 Ga (3 at 2.54 and 1 at 3.14 Å) and 6 Gd (3 at 2.93 and 3 at 3.19 Å)", "Ga1": "3 Ga at 2.60 Å, 6 Gd (3 at 3.01 and 3 at 3.39 Å) and 1 Cu at 3.14 Å", "Ga2": "3 Cu at 2.54 Å, 6 Gd (3 at 2.98 and 3 at 3.12 Å) and 1 Ga at 3.24 Å", "Ga3": "4 Ga (3 at 2.60 and 1 at 3.24 Å) and 6 Gd (3 at 3.00 and 3 at 3.40 Å)"}, "lowest_mixture_of_other_formulas": [{"formula": "GdGa2", "space_group": "P6/mmm", "share_of_atoms": 0.5, "formation_energy_eV_per_atom": -0.743, "structure_is_from": "the Materials Project"}, {"formula": "GdCuGa", "space_group": "Imm2", "share_of_atoms": 0.5, "formation_energy_eV_per_atom": -0.529, "structure_is_by_analogy": true}], "energy_above_that_mixture_meV_per_atom": 6}, "structure": {"cell": {"a": 4.359, "c": 7.366}, "sites": [["Gd", "1a", 0, 0, 0], ["Gd", "1a", 0, 0, 0.4685], ["Cu", "1b", "1/3", "2/3", 0.2031], ["Ga", "1b", "1/3", "2/3", 0.7762], ["Ga", "1c", "2/3", "1/3", 0.2508], ["Ga", "1c", "2/3", "1/3", 0.6901]], "relaxed_in": "r²SCAN", "before_relaxation": {"source": "a calculated one, made by putting other elements into a structure from the Materials Project or the Crystallography Open Database and relaxing it with the learned potential PET-OMat", "space_group": "P3m1", "cell": {"a": 4.411, "c": 7.313}, "sites": [["Gd", "1a", 0, 0, 0], ["Gd", "1a", 0, 0, 0.4725], ["Cu", "1b", "1/3", "2/3", 0.2059], ["Ga", "1b", "1/3", "2/3", 0.7811], ["Ga", "1c", "2/3", "1/3", 0.2547], ["Ga", "1c", "2/3", "1/3", 0.6959]]}}, "notes_on_the_results": {"notes": ["Another structure of this formula, one built by analogy with a form of Ho₂NiGa₃, in space group Cm, lies 6 meV per atom below the crystal. That structure has a formation energy of −0.636 eV per atom and 19.8 Å³ per atom, and is listed with 6 atoms in its primitive cell. On its own mesh of k-points, that structure's gap is zero in r²SCAN.", "The relaxed crystal is itself among the listed phases, one built by analogy with a form of Tb₂CuGa₃.", "Its electrons could fill whole bands, but these overlap the next by at least 1.04 eV."]}, "run_times": {"relaxation_and_ground_state": ["The learned potential PET-OMat, first guess at the structure, which DFT may not use (6 atoms): 9 s on 4 vCPUs (Intel Xeon).", "r²SCAN single point, 7 runs (spin-polarised): from 14 s (6 atoms, 108 k-points) to 89 s (6 atoms, 972 k-points) on 4 vCPUs, summing to 5.8 min.", "r²SCAN single point, 7 runs (spin-polarised): from 28 s (12 atoms, 288 k-points, light settings) to 71 s (24 atoms, 144 k-points, light settings) on 16 vCPUs (Intel Xeon), summing to 5.0 min.", "r²SCAN relaxation, 2 runs (spin-polarised): 18 s (6 atoms, 375 k-points, 6 steps) and 1.9 min (12 atoms, 486 k-points, 5 steps) on 16 vCPUs (Intel Xeon).", "r²SCAN single point with band energies (12 atoms, 486 k-points, bands at 286 k-points, spin-polarised): 52 s on 16 vCPUs (AMD EPYC).", "Together these used 2.6 vCPU-hours."]}}